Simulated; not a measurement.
{"formula": "ZnSe", "space_group": "F-43m", "property": "point defect", "of": {"defect": "Hf on Zn's site"}, "method": {"name": "HSE06 supercell at one k-point, with the atoms relaxed from where r²SCAN left them after a search in PBEsol, and corrected for its size, with r²SCAN's changes of energy in a larger supercell of 128 atoms", "program": "VASP 6.6.1, with our DFT code for the band gap and the permittivities, and pydefect 0.10.1 for the correction", "known_error": "Twelve levels of V to Ni in five semiconductors, none an oxide or halide, lay 0.2 eV too near the valence band on average and up to 0.75; those tests had no larger supercell, no relaxation in the hybrid and no 4d or 5d guest. This method failed a later check on impurities of many sorts, though it would have passed without the cases in Ge. It missed 11 of 52 measured levels, and we allowed at most a fifth. With each missed one put at a band edge, it was off by 17% of the gap on average, and a guess of mid-gap by 24%. That leaves out 54 more, which it hadn't settled or hadn't been run for. Of the 33 in hosts other than Ge it missed 2, and was off by 9%, against that guess's 24%."}, "notes": ["VASP then relaxed the perfect cell and eight of the defect's structures in HSE06, on the same lattice. The perfect cell's atoms hardly moved. The valence-band top is the perfect cell's highest level, moved by r²SCAN's step from its k-point to the true top, and the gap of 2.4 eV is HSE06's by our DFT code.", "Where Hf has a partly filled d or f shell, its levels are less sure, since its starting structures and spins come from semilocal functionals, and a hybrid too can misplace such a shell.", "Each charge's spin was chosen at a k-point that splits degenerate levels, and in PBEsol unless another came close there, so a higher one may be the true one. Only the nearest neighbours are listed, so longer bonds may be left out.", "Spin–orbit coupling is left out, though it is strong in the 5d shell of Hf, so any level or spin that involves that shell is less sure.", "The remaining notes are on the crystal's structure and ground state.", "The gap in r²SCAN is typically 20 to 30% too narrow, by our tests."], "caution": "Some of these results are doubtful; see the notes after them.", "values": {"host_band_gap_eV": 2.42, "stable_charges": [2, 1, 0], "further_charges_may_be_stable": true, "transition_levels": [{"charges": "+2/+1", "above_valence_band_eV": 1.75, "below_conduction_band_eV": 0.67}, {"charges": "+1/0", "above_valence_band_eV": null, "below_conduction_band_eV": null}], "capture_of_a_carrier": {"charge_before": 1, "captures": "hole", "zero_phonon_line_eV": 1.75, "relaxation_energy_eV": 0.32, "mean_phonon_energy_meV": 25, "huang_rhys_factor": 12.9, "classical_barrier_to_nonradiative_capture_eV": 1.57, "emission_peak_if_radiative_eV": 1.43, "emission_width_at_300_K_eV": 0.32}}, "structure": {"cell": {"a": 5.666}, "sites": [["Zn", "4a", 0, 0, 0], ["Se", "4c", 0.25, 0.25, 0.25]], "relaxed_in": "r²SCAN", "starting_structure": "a measured one from the Crystallography Open Database"}, "ground_state": {"method": "r²SCAN", "program": "our DFT code", "energy_above_hull_meV_per_atom": 0, "magnetic_order": "none"}, "notes_on_the_results": {"notes": ["Charges from +2 to −4 were calculated, in a supercell of 54 atoms whose images lie 12.0 Å apart. There, at one mean-value k-point, away from Γ, VASP relaxed 33 defect structures with PBEsol, and then, with r²SCAN, the best at each charge that the defect held. A relaxation stops, often at its first step in the second functional, once it is predicted to gain under 4 meV more in the first or 8 meV in the second, and that gain is counted. One that runs out of steps may have up to 50 meV left. The size correction (after Kumagai and Oba) uses a static permittivity of 9.5.", "With r²SCAN, VASP also relaxed the states that are stable or nearly so in a larger supercell, of 128 atoms whose images lie 16.0 Å apart, and corrected them likewise. That changed their energies by −0.01 eV at +2, −0.02 eV at +1 and −0.01 eV at 0. HSE06 wasn't run in that cell, and its energies at those charges are given the same changes.", "As the Fermi level rises through the gap, the defect's charge goes from +2 to +1, then 0. (+2/+1) lies 1.75 eV above the valence-band top and 0.67 eV below the conduction-band bottom. (+1/0) isn't settled: at a charge of 0, a further electron may well be held like the one before it, but this method can't show by how much. It isn't known whether the defect can turn negative.", "Counting from the valence-band top, the study from r²SCAN's energies, in the same gap, has (+2/+1) at 1.60 eV; (+1/0) not settled. That study's energy at a charge of +1 isn't plain r²SCAN's, whose self-interaction tends to spread a carrier. The trapped electron's energy is taken from its orbital, as calculated in the same structure without that carrier.", "At a charge of +2, it has 4 Se at 2.52 Å, where Zn had 4 Se at 2.45 Å. At a charge of +1, with one unpaired electron and 85% of the atoms' spin on one Hf, it has 4 Se at 2.56 Å, where Zn had 4 Se at 2.45 Å.", "The defect's own relaxation in HSE06 gained 0.01 eV at +2, 0.00 eV at +1, 0.01 eV at 0, 0.02 eV at −1, 0.03 eV at −2, 0.03 eV at −3 and 0.06 eV at −4. With self-interaction taken out, the study in r²SCAN traps an electron 0.82 eV from the conduction-band bottom, at a charge of +1. Methods can differ by half an eV or more on such a carrier, even on one structure.", "At a charge of +1 the defect can capture a hole from the valence-band top, which frees 1.75 eV. The atoms then move, by 1.9 amu^½ Å in mass-weighted distance, and give 0.32 eV to phonons, so the emission peaks at 1.43 eV. Of that relaxation, 0.13 eV is the correction for the cell's size, mostly for the ions' polarisation beyond it. The motion and its forces are only those within the cell. By the forces that set off that motion, the phonons' mean energy is 25 meV, and so the Huang–Rhys factor is 13. That makes the band 0.21 eV wide at half its height in the cold, and 0.32 eV at 300 K. The two states' parabolas cross 1.6 eV up, which is the classical barrier to capture without light. Any error in HSE06's gap passes into these energies. Stiff modes rule the phonons' mean energy, so the Huang–Rhys factor is a lower bound. This isn't the light of a transition within Hf's own d or f shells, which wasn't calculated. In our one test, HSE06 put the emission of C in GaN 0.6 eV too low.", "These further numbers aren't settled. By HSE06's own states, at +2, +1, 0, −1, −2, −3 and −4, (+1/0) lies 0.22 eV inside the conduction band.", "HSE06 often makes so wide a gap too narrow, by a few tenths of an eV or, in the widest, by over 2 eV, so levels may lie further from one edge or both than is given, and one just inside the true gap may be missed.", "The functionals r²SCAN, HSE06 and DD-RSH-CAM agree that this defect can turn positive (a donor level), and that it is stable at a charge of +2, +1 and 0. A level counts here however deep it is, and needn't dope the crystal. Further charges may be stable in r²SCAN and HSE06. The one level that can be compared is (+2/+1): r²SCAN, HSE06 and DD-RSH-CAM put it 66%, 72% and 67% of the way up their gaps, and differ by 6% of the gap. Levels that aren't settled in r²SCAN, HSE06 or DD-RSH-CAM are left out of this comparison, and the functionals may differ more on those. These results aren't independent: each hybrid starts from r²SCAN's structures and spins and tries no other charge, and r²SCAN takes HSE06's band edges.", "Across a series of dopants on Zn's site in this crystal, r²SCAN, HSE06 and DD-RSH-CAM mostly agree on the trend of the levels that all three give as values. Among 9 dopants, 42 pairs of those levels have the same charges and lie at least 5% of the gap apart in some functional, and all three put 40 of these pairs in the same order. That leaves out any level that one of them doesn't settle, on which they may agree less. On whether a dopant can turn positive, negative, both or neither anywhere in the gap, they agree for 8 of the 11 whose stable charges all three give."]}, "run_times": {"this_property": ["Our DFT code, r²SCAN single point (2 atoms, 6×6×6 k-mesh): 4 s on 4 vCPUs (Intel Xeon).", "Our DFT code, HSE06 single point (2 atoms, 6×6×6 k-mesh): 4 s on 16 vCPUs (Intel Xeon).", "Our DFT code, r²SCAN single point with band energies (2 atoms, 7×7×7 k-mesh, bands at 4 k-points): 4 s on 4 vCPUs (Intel Xeon).", "Our DFT code, r²SCAN DFPT Γ-point phonons, permittivity and Born charges with their ground state (2 atoms, 7×7×7 k-mesh, 10×10×10 k-mesh for the density and further k-points of its own for the field's response): 21 s on 4 vCPUs (Intel Xeon).", "pydefect, finite-size charge corrections, 49 runs: 1 to 3 s each on 4 vCPUs, summing to 1.9 min.", "Its runs, timed or not, include those on the perfect crystal, and the semilocal search for the defect's structures."]}}